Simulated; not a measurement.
{"formula": "AgZn2AlTe4", "space_group": "I-42m", "property": "large polarons", "method": {"name": "r²SCAN+rVV10, by Fröhlich's model and Feynman's solution of it, from the band masses, the Born charges and the vibrations at Γ, with the response to a field in r²SCAN", "program": "dft", "known_error": "In our tests on six simple semiconductors and halides, the electrons' coupling lay within 20% of the value that follows from measurements in five (listed by Devreese, arXiv:cond-mat/0004497) and was half of it in CuCl (whose measured phonon we took from memory), and holes, edges of d or f bands and compounds of Pb, Bi or Po weren't tested."}, "notes": ["Spin–orbit coupling is left out. Where an edge is made of the levels of Te, other than s levels, it can change that carrier's mass severalfold, and the other values change with the mass.", "Masses are in electron masses, at the polar phonons' energy from each band edge, and α is the Fröhlich coupling. The model leaves out short-range forces, which can trap a carrier whatever its α.", "The remaining notes are on the crystal's structure and ground state.", "r²SCAN+rVV10 puts Cu's and Ag's filled d levels too high, so such a compound's gap is typically 0.6 to 1.1 eV too narrow, and can close.", "With spin–orbit coupling a gap in r²SCAN+rVV10 is usually too narrow, so it needn't be nearer the real one than the gap without."], "structure": {"cell": {"a": 6.202, "c": 12.132}, "sites": [["Ag", "2a", 0, 0, 0], ["Zn", "4d", 0, 0.5, 0.25], ["Al", "2b", 0, 0, 0.5], ["Te", "8i", 0.2405, 0.2405, 0.3718]], "relaxed_in": "r²SCAN+rVV10", "starting_structure": "a calculated one, made by putting other elements into a structure from the Materials Project or the Crystallography Open Database and relaxing it with the learned potential PET-OMat"}, "values": {"electron_frohlich_coupling": 0.24, "electron_polaron_binding_meV": 6.4, "electron_polaron_mass_m_e": 0.14, "hole_frohlich_coupling": 0.44, "hole_polaron_binding_meV": 12, "hole_polaron_mass_m_e": 0.51, "mean_longitudinal_polar_phonon_meV": 26}, "ground_state": {"method": "r²SCAN+rVV10", "program": "dft", "energy_above_hull_meV_per_atom": 5, "magnetic_order": "none"}, "notes_on_the_results": {"notes": ["ε∞ is 7.82 and ε₀ is 10.1, and 1/ε∞ − 1/ε₀, as a mean over directions, is 0.0288. The longitudinal polar modes that screen most lie between 18 and 40 meV.", "Electrons, at Γ: the conductivity mass is 0.13, and α uses ⟨√m⟩² = 0.13. Summed over the polar modes, α is 0.24, and with a mean phonon of 26 meV the length √(ħ/2mω) is 33.4 Å. The polaron is bound by 6.4 meV, and its mass is 0.14.", "Holes, at Γ: the conductivity mass is 0.47, and α uses ⟨√m⟩² = 0.43. Summed over the polar modes, α is 0.44, and with a mean phonon of 26 meV the length √(ħ/2mω) is 18.4 Å. The polaron is bound by 11.6 meV, and its mass is 0.51. By direction and band, the masses run from about 0.13 to 0.63 or more, so one mass stands for them only roughly.", "Each band within 0.12 eV of an edge is calculated out to 0.4 Å⁻¹ from it, and interpolated smoothly between the calculated directions. The conductivity mass is from the carriers' mean squared speed in those bands, by Boltzmann's weights. Their kT is set to two fifths of the phonons' energy, so that a parabolic band's current would be carried at that energy.", "For the coupling and the range of masses, a band is taken as a parabola in each direction, which understates α and the polaron's mass where it flattens further out. Where it doesn't reach the phonons' energy, the parabola is fitted where it comes nearest to that, and is rough. In the coupling, a split-off band counts by its Boltzmann factor at 300 K, or is left out if it's over 0.04 eV away and flat in some direction. A polaron's mass is the conductivity mass times the factor that Feynman's whole solution gives for the ellipsoid that best fits its band."]}, "run_times": {"this_property": ["r²SCAN+rVV10 finite-difference Γ-point phonons with their ground state (8 atoms, 75 k-points): 2.6 min on 16 vCPUs (AMD EPYC).", "r²SCAN DFPT permittivity and Born charges with their ground state (8 atoms, 75 k-points, 672-point k-mesh for the field's response in a reduced basis): 3.8 min on 16 vCPUs (AMD EPYC).", "r²SCAN+rVV10 single point with band energies, 2 runs (8 atoms, 36 k-points): 19 s (bands at 10 k-points) and 21 s (bands at 49 k-points) on 4 vCPUs (AMD EPYC).", "Together these used 1.8 vCPU-hours."]}}